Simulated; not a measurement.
{"formula": "KHF2", "space_group": "I4/mcm", "property": "relaxed structure and ground state", "method": {"name": "SCAN", "program": "VASP 6.6.1", "in_general": "The crystal is relaxed with density functional theory in VASP, a plane-wave PAW code, using SCAN, a meta-GGA functional, with spin. DFT starts from a learned potential's guess (PET-MAD or PET-OMat) where that lies near the starting structure, and from the starting structure too where the guess goes far. A few collinear magnetic orders are tried wherever a moment survives, and the relaxation keeps the starting symmetry unless such an order lowers it. All this is at 0 K, for perfectly ordered crystals, without zero-point energy, spin–orbit coupling, a Hubbard U or long-range dispersion forces. VASP gives the energies, forces and stresses, and our own optimiser moves the atoms and the cell, with the stress corrected for the finite cutoff."}, "values": {"volume_Å3_per_atom": 13.0, "density_g_per_cm3": 2.49, "formation_energy_eV_per_atom": -2.446, "band_gap_eV": 7.99, "least_direct_gap_eV": 8.04, "magnetic_order": "none"}, "structure": {"cell": {"a": 5.58, "c": 6.681}, "sites": [["K", "4a", 0, 0, 0.25], ["H", "4d", 0, 0.5, 0], ["F", "8h", 0.1442, 0.6442, 0]], "relaxed_in": "SCAN", "starting_structure": "a measured one from the Crystallography Open Database", "before_relaxation": {"space_group": "I4/mcm", "cell": {"a": 5.67, "c": 6.81}, "sites": [["K", "4a", 0, 0, 0.25], ["H", "4d", 0, 0.5, 0], ["F", "8h", 0.1408, 0.6408, 0]]}}, "measured": ["Measured at an unlisted temperature: a = 5.670 Å and c = 6.810 Å (Peterson and Levy, The Journal of Chemical Physics, 1952; COD 1009029). The relaxed volume is 5.0% smaller. In the measured cell, the relaxed fractional coordinates put every atom within 0.03 Å of its measured place."], "notes_on_the_results": {"notes": ["Relaxed KHF₂: space group I4/mcm, 8 atoms in the primitive cell, 13.00 Å³ per atom, 2.49 g/cm³", "Neighbours: K has 8 F at 2.72 Å [KF₈ square antiprism]. H has 2 F at 1.14 Å (180° apart). F has 1 H at 1.14 Å and 4 K at 2.72 Å. The shortest K–K distance is 3.34 Å.", "Formation energy: −2.446 eV per atom, from bcc K (space group Im-3m), H₂ molecules and F₂ molecules.", "Magnetism: no moments survive from a start with parallel spins.", "Band gap (SCAN): 7.99 eV, indirect, from the zone-boundary point k = (0, 0, 1) to Γ. The least direct gap is 8.04 eV, at Γ. Here k is in the reciprocal axes of the conventional cell."]}, "run_times": {"this_calculation": ["VASP, SCAN single point, 2 runs (8 atoms): 95 s (75 k-points, spin-polarised, light settings) and 1.7 min (192 k-points) on 4 vCPUs (AMD EPYC).", "The learned potential PET-OMat, finite-difference Hessian to precondition DFT's relaxation (8 atoms): 13 s on 4 vCPUs (AMD EPYC).", "VASP, SCAN relaxation (8 atoms, 75 k-points, 2 steps): 1.8 min on 4 vCPUs (AMD EPYC).", "VASP, SCAN single point with band energies (8 atoms, 5×5×5 k-mesh, bands at 65 k-points): 3.8 min on 4 vCPUs (AMD EPYC).", "Together these used 36 vCPU-minutes."]}}